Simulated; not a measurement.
{"material": "amorphous Y₀.₈Zr₀.₂O₁.₆ on GaSb", "family": "amorphous insulators on silicon, germanium and other cubic channels", "design": {"channel": "GaSb", "host": "Y", "guest": "Zr", "share": 0.2, "nitrogen": 0}, "what": "band alignment of amorphous Y₀.₈Zr₀.₂O₁.₆ and GaSb(001), as the mean of 10 stacks", "method": "A stack is periodic, with two abrupt interfaces on GaSb(001), and has no native oxide, interlayer, hydrogen or fixed charge. Both of the channel's faces end in Ga. The insulator has just enough extra anions to take the electrons of the faces' cut bonds. The insulator was melted and quenched between the faces by the learned potential PET-MAD, with every mass set to 25 u, under restraints that keep the channel whole, its back bonds free of anions, the anions apart and the film unpolarised. Then r²SCAN relaxed it for up to about eight steps at one k-point, with the channel's inner planes held, and lined up the two sides by the potentials at their atoms. The insulator's edges are medians over 6 cells of the glass alone, which PET-MAD quenched and r²SCAN relaxed. They are from PBE0 with 1/ε∞ of exact exchange, in one snapshot of PET-MAD's zero-point and 300 K vibrations. The channel's edges are HSE06's at r²SCAN's lattice, with the valence edge raised as spin–orbit coupling raises r²SCAN's. The code is our DFT code, but for the channel's lattice and spin–orbit shift and the glass's ε∞, which are VASP's. The optical permittivity is from r²SCAN in VASP.", "check_against_measurements": {"summary": "This method failed its check, against internal photoemission from one group on 12 channels and photoemission from seven groups on silicon. Between channels, a change in the insulator's conduction edge over the channel's valence edge was 0.68 eV off (root mean square), where 0.5 was allowed and predicting no change gives 0.70. A change of insulator was 0.69 eV off for electrons, against 0.64, and 0.87 for holes, against 0.92. Without silica, both were about twice as far off as predicting no change. Against internal photoemission, the conduction edges of insulators other than silica lay 0.5 eV too low on silicon, on average, and 0.5 eV too high on germanium. Barriers for holes were 0.7 eV too high on average, and Al₂O₃'s and HfO₂'s on silicon 0.9 to 2.3 eV too high. Nine of the alloy channels weren't compared, SiGe among them. The channel's gap, which the barrier for electrons subtracts, is unchecked, as are the density, the permittivity and the bonds.", "properties": {}}, "caveats": ["The potential feels no long-range field, and it sets where the ions near the interface end up, and so the interface's dipole. Melting eight pairs again in r²SCAN moved their mean barriers by up to 0.7 eV, and the standard errors leave that out.", "A stack has a gap if r²SCAN gives it over 0.3 eV at its one k-point. The others are averaged in, and the mean is unsound if they are the majority.", "By our own rule, a cell is partly crystallised if its cations' strongest Bragg peak is over half a perfect crystal's. Glassy ones have 0.15 to 0.4 of it, and some lie between.", "The hybrid's gaps of these glasses can miss those of real films by about 2 eV either way. Silica's is 9.9 eV against a measured 8.9 (Afanas'ev and Stesmans, 2000)."], "percent_of_stacks_with_a_gap": 100.0, "channel_gap_ev": 0.516, "values": {"electron_barrier_ev": 1.98, "hole_barrier_ev": 3.11, "insulator_gap_ev": 5.606, "density_g_cm3": 5.006, "optical_permittivity": 3.88}, "standard_errors_of_sampling": {"electron_barrier_ev": 0.081, "hole_barrier_ev": 0.075, "insulator_gap_ev": 0.072, "density_g_cm3": 0.031, "optical_permittivity": 0.022}, "standard_deviation_between_stacks_ev": 0.185, "with_the_glass_edges_from": {"r2scan": {"electron_barrier_ev": 1.604, "hole_barrier_ev": 2.065}, "hse06": {"electron_barrier_ev": 1.882, "hole_barrier_ev": 2.789}, "dielectric_dependent_pbe0_at_rest": {"electron_barrier_ev": 2.258, "hole_barrier_ev": 3.228}}, "partly_crystallised_but_counted_with_the_rest": {"stacks": "1 of 10", "cells_of_the_glass": "0 of 6"}, "definitions": "The barrier for holes is the channel's valence edge less the insulator's, and that for electrons is the insulator's conduction edge less the channel's. By our own rule, the glass's valence edge passes over one filled level for every 20 anions, which in oxides usually puts it 0.2 to 0.7 eV under the highest, and with nitrogen can put it further. Its conduction edge passes over up to as many empty levels that are spread over fewer than ten atoms.", "run_times": ["r²SCAN and HSE06 on the channel's crystal in our DFT code (8 atoms): 64 s on 16 vCPUs (AMD EPYC).", "melt, quench and vibrations of the glass with PET-MAD, 6 runs (104 atoms): 812 to 2,100 s each on 4 vCPUs (AMD EPYC, Intel Xeon).", "r²SCAN relaxation of the glass in our DFT code, 6 runs (104 atoms): 89 to 534 s each on 16 vCPUs (AMD EPYC).", "levels of the glass in our DFT code, once with HSE06 and twice with dielectric-dependent PBE0, 6 runs (104 atoms): 220 to 393 s each on 16 vCPUs (AMD EPYC).", "melt and quench of the insulator on the channel with PET-MAD, 10 runs (243 atoms): 557 to 1,540 s each on 16 vCPUs (AMD EPYC, Intel Xeon).", "r²SCAN relaxation of the stack in our DFT code, 10 runs (243 atoms): 307 to 1,612 s each on 16 vCPUs (AMD EPYC, Intel Xeon)."]}